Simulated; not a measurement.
{"formula": "BiOI", "space_group": "P4/nmm", "property": "the gap in a hybrid whose exact exchange follows the crystal's screening at every distance", "method": {"name": "a range-separated dielectric-dependent hybrid, starting from the crystal as relaxed in r²SCAN+rVV10", "program": "dft", "run_in": "DD-RSH-CAM with spin–orbit coupling", "in_general": "DD-RSH-CAM (Chen et al., 2018, Phys. Rev. Materials 2, 073803) has full exact exchange at short range, and at long range a share 1/ε∞, by r²SCAN. Elements beyond Ni bring spin–orbit coupling, except beside some lanthanides. Zero-point motion is omitted. On 37 semiconductors without O or Cu, at measured cells, its mean error was 0.16 eV, and plain HSE06's 0.22. Many oxides' gaps are 0.5 to 1 eV too wide. The DFT code gives the permittivity, the screening and the levels. Our own scripts fit the range, and find the band edges, taking levels between the k-mesh's points from a like hybrid of shorter range."}, "values": {"band_gap_by_DD-RSH-CAM_in_eV": 2.2, "excess_of_the_least_direct_gap_over_the_band_gap_by_DD-RSH-CAM_in_eV": 0.08, "electronic_permittivity_by_r²SCAN": 6.98, "inverse_range_of_the_screening_in_Å⁻¹": 1.24}, "structure": {"origin_choice": 2, "cell": {"a": 3.99, "c": 9.239}, "sites": [["Bi", "2c", 0.25, 0.25, 0.1319], ["O", "2a", 0.75, 0.25, 0], ["I", "2c", 0.25, 0.25, 0.6689]], "relaxed_in": "r²SCAN+rVV10", "starting_structure": "a measured one from the Crystallography Open Database"}, "notes_on_the_results": {"notes": ["The DFT code calculated the crystal as relaxed in r²SCAN+rVV10, with no atom moved, and made its orbitals self-consistent in the dielectric-dependent hybrid DD-RSH-CAM. Here its share of exact exchange falls from 100% at short range to 14.3% at long range, and the rest is PBE's. The share is half way down when two electrons are 0.38 Å apart.", "The share at long range is the inverse of the electronic permittivity, which by perturbation theory in r²SCAN is 6.98, the mean of the principal values 5.47, 7.74 and 7.74.", "The inverse range, μ = 1.24 Å⁻¹, is fitted to the screening, as calculated at 582 wavevectors in the random-phase approximation on r²SCAN's bands.", "Band gap in DD-RSH-CAM, with spin–orbit coupling: 2.20 eV, indirect, from a point near k = (0.42, 0, 0.5) to a point near k = (0, 0, 0.33). The least direct gap is 2.28 eV, at Z. Without the coupling the band gap is 2.60 eV. Here k is in the reciprocal axes of the conventional cell."]}, "run_times": {"this_calculation": ["r²SCAN DFPT permittivity and Born charges with their ground state (6 atoms, 100 k-points, further k-points of its own for the field's response): 31 s on 4 vCPUs (AMD EPYC).", "RPA@r²SCAN dielectric matrix at one q-point with its ground state (6 atoms, 4 k-points, 1,320 empty bands, 150 eV screening cutoff): 22 s on 16 vCPUs (Intel Xeon).", "DD-RSH-CAM single point (6 atoms, 64 k-points): 12 s on 16 vCPUs (AMD EPYC).", "DD-RSH-CAM's screened stand-in single point with band energies (6 atoms, 64 k-points, bands at 2 k-points): 38 s on 16 vCPUs (AMD EPYC).", "r²SCAN+SOC single point with band energies (6 atoms, 75 k-points, with a search for the band edges over many further k-points): 4 s on 16 vCPUs (AMD EPYC).", "DD-RSH-CAM+SOC single point (6 atoms, 64 k-points): 63 s on 16 vCPUs (AMD EPYC).", "DD-RSH-CAM's screened stand-in+SOC single point with band energies (6 atoms, 64 k-points, bands at 2 k-points): 2.0 min on 16 vCPUs (AMD EPYC).", "Together these used 72 vCPU-minutes."]}}